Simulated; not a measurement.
{"formula": "Ta5B6", "space_group": "Cmmm", "property": "lattice thermal conductivity", "of": {"temperature_K": 600}, "method": {"name": "the phonons' Boltzmann equation with three-phonon, four-phonon and isotope scattering but none by electrons, and wave-like tunnelling between branches, on forces from r²SCAN", "program": "The DFT code, phono3py 4.13 and FourPhonon 1.3, with our own scripts for the force constants", "known_error": "In our test on six metals, against the lattice's part in published calculations that have the electrons' scattering, three came within 15% and three were about 2 to 4 times too high, and four carbides and nitrides that we checked for their high values were 4 to 9 times too high."}, "notes": ["The conductivity is a mean over directions, for the perfect lattice as it is at 0 K, whether or not that survives to this temperature.", "The force constants were fitted to the forces in 126 randomly displaced supercells, without the long-range forces of Born charges, which need a gap.", "In r²SCAN the crystal has no gap, or one of under 0.1 eV. Heat that electrons carry, which is most of a good metal's, is left out, and so is their scattering of phonons. In our test, InAs, InSb and black phosphorus, whose calculated gaps are under 0.1 eV, came within 13% of their measured conductivities. Cu, TiC and θ-TaN came within 15% of the lattice's part in published calculations that have that scattering, but W was 4 times as high. Al was about 2 to 3.5 times as high as published even without it.", "The strongest bonds set the cubic forces' share, which says little of a loosely held atom.", "The carriers' medians are weighted by the heat that each mode carries, and that of the free path needn't be the product of the other two. These medians follow whichever modes still carry the heat, so more scattering can raise them.", "Branches are counted from the lowest at each wavevector.", "The phonons' mesh has 858 wavevectors, and a listed mode's share of the heat is that of all its equivalent wavevectors together. The modes nearest Γ also stand for the longer waves that the mesh misses, so their shares, and those of the lowest frequencies, depend on the mesh.", "Tunnelling between branches is in the conductivity, and is left out of the shares of the heat and of the medians. Tunnelling isn't calculated again for any figure in grains, with one isotope or without four-phonon scattering.", "The grains' walls are taken to scatter every phonon.", "The heat capacity and the diffusivity too are the vibrations' alone.", "The supercells' electrons are smeared by 0.2 eV, which weakens any anomaly that comes from the Fermi surface.", "Wavevectors q are in the reciprocal axes of the conventional cell.", "The values leave out spin–orbit coupling."], "values": {"conductivity_W_per_m_K": 25, "conductivity_by_axis_W_per_m_K": {"a": 32, "b": 17, "c": 25}, "isotopically_pure_conductivity_W_per_m_K": 25, "conductivity_in_100_nm_grains_W_per_m_K": 15, "lattice_thermal_diffusivity_mm2_per_s": 7.0, "isochoric_heat_capacity_MJ_per_m3_K": 3.54, "heat_carriers": {"median_free_path_nm": 50, "median_speed_km_per_s": 2.9, "median_lifetime_ps": 20, "percent_of_heat_capacity_that_carries_half_the_heat": 3.2}, "frequency_below_which_heat_is_carried_cm-1": {"50%": 125, "90%": 191}, "percent_of_heat_by_frequency_cm-1": {"0 to 50": 8, "50 to 75": 12, "75 to 100": 13, "100 to 125": 17, "125 to 150": 19, "150 to 175": 15, "175 to 200": 9, "200 to 225": 5, "over 225": 3}, "percent_of_heat_by_branch": {"1": 16, "2": 12, "3": 22, "4": 7, "5": 8, "6": 7, "7 to 33": 28}, "modes_that_carry_the_most_heat": [{"branch": 3, "at": "q = (0, 0, 1/11)", "equivalent_wavevectors": 2, "frequency_cm-1": 56, "speed_km_per_s": 5.8, "lifetime_ps": 63, "percent_of_heat": 1.8}, {"branch": 3, "at": "q = (0, 1/3, 1/11)", "equivalent_wavevectors": 4, "frequency_cm-1": 67, "speed_km_per_s": 6.1, "lifetime_ps": 35, "percent_of_heat": 1.8}, {"branch": 3, "at": "q = (0, 1/3, 0)", "equivalent_wavevectors": 2, "frequency_cm-1": 33, "speed_km_per_s": 6.5, "lifetime_ps": 120, "percent_of_heat": 1.8}, {"branch": 3, "at": "q = (1/13, 0, 0)", "equivalent_wavevectors": 2, "frequency_cm-1": 53, "speed_km_per_s": 6.2, "lifetime_ps": 52, "percent_of_heat": 1.5}, {"branch": 3, "at": "q = (1/13, 1/3, 1/11)", "equivalent_wavevectors": 8, "frequency_cm-1": 86, "speed_km_per_s": 5.8, "lifetime_ps": 18, "percent_of_heat": 1.3}, {"branch": 3, "at": "q = (1/13, 1/3, 0)", "equivalent_wavevectors": 4, "frequency_cm-1": 61, "speed_km_per_s": 6.2, "lifetime_ps": 29, "percent_of_heat": 1.3}, {"branch": 3, "at": "q = (0, 0, 2/11)", "equivalent_wavevectors": 2, "frequency_cm-1": 105, "speed_km_per_s": 4.7, "lifetime_ps": 120, "percent_of_heat": 1.2}, {"branch": 3, "at": "q = (1/13, 0, 1/11)", "equivalent_wavevectors": 4, "frequency_cm-1": 81, "speed_km_per_s": 6.0, "lifetime_ps": 23, "percent_of_heat": 1.0}], "heat_capacity_weighted_anharmonic_linewidth_percent_of_frequency": 1.1, "cubic_forces_at_classical_thermal_displacements_percent_of_harmonic": 14, "four_phonon_percent_of_heat_carrying_phonons_scattering": 7, "tunnelling_percent_of_conductivity": 2}, "structure": {"cell": {"a": 3.144, "b": 22.656, "c": 3.286}, "sites": [["Ta", "2a", 0, 0, 0], ["Ta", "4i", 0, 0.3857, 0], ["Ta", "4j", 0, 0.1944, 0.5], ["B", "4i", 0, 0.2733, 0], ["B", "4j", 0, 0.0825, 0.5], ["B", "4j", 0, 0.4604, 0.5]], "relaxed_in": "r²SCAN", "starting_structure": "a measured one from the Crystallography Open Database"}, "ground_state": {"method": "r²SCAN", "program": "dft", "energy_above_hull_meV_per_atom": 0, "magnetic_order": "none"}, "notes_on_the_results": {"notes": ["The conductivity would be 10% higher without four-phonon scattering, and 7% lower in the relaxation-time approximation.", "Our own correction for the longest sound waves, which phono3py's mesh samples poorly, gives 6% of the conductivity.", "A separate calculation of its harmonic spectrum, by frozen waves, found no imaginary mode at its own wavevectors."]}, "run_times": {"this_property": ["Drawing of randomly displaced supercells: 2 s on 4 vCPUs (AMD EPYC).", "r²SCAN single point, 130 runs: from 7 s (33 atoms, 48 k-points) to 74 s (44 atoms, 54 k-points) on 16 vCPUs, summing to 44 min.", "phono3py and FourPhonon, phonon Boltzmann transport with three-phonon scattering and randomly sampled four-phonon processes, after a fit of force constants to given forces (11 atoms, 858 three-phonon q-points): 4.0 min on 16 vCPUs (Intel Xeon).", "Together these used 13 vCPU-hours."]}}